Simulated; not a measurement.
{"step": "AlHF2* → AlHF* + F*", "face": "Ru(0001)", "about": "Part of a network of reactions for the thermal atomic layer deposition of Ru on itself. The slab was cut from the crystal at rev-vdW-DF2's lattice (a = 2.711, c = 4.276 Å), and is 6.4 Å thick, with its lowest 50% of atoms held. In rev-vdW-DF2's tests of this slab with Cl, CO and an adatom, a finer k-mesh than the energies' moved an energy of adsorption by up to 0.01 eV (0.5%), a wider cell (where the site was the same) by 0.01 eV (0.6%), and more held layers by 0.07 eV (3.3%), where the percentages are of those energies' mean size.", "method": "Plane-wave PAW DFT in our DFT code. rev-vdW-DF2 made the structures and vibrations, from starts that learned potentials proposed, and r²SCAN+rVV10, optB88-vdW and RPBE are single points on those structures. optB88-vdW is close kin to rev-vdW-DF2, so their agreement shows little, and RPBE has no dispersion, so it binds large fragments too weakly. A star marks what is adsorbed. Each fragment is alone in its cell on a clean face, where a film that grows is crowded and rough. Energies are electronic, with no zero-point energy unless they say so. The slab is Ru64, with its lowest 32 atoms held, in a cell of 1.02 nm² by 22.5 Å, with a dipole correction. Its k-mesh is 2×2 shifted for structures and 3×3 shifted for energies, which are extrapolated from a Gaussian smearing of 0.2 eV. Each energy had a search for lower electronic states. rev-vdW-DF2's also tested for a magnet, and the other methods have spin only where it found one. Wavenumbers are with the slab held still, so by the reduced mass the stretch of a bond to one of its atoms is too low, by up to about half where that atom is much the lighter. Reactants and products are each at their lowest found, and apart, from runs that aren't among those timed here. Free molecules and solids were relaxed in rev-vdW-DF2 too, in cells and meshes of their own, and each method has one cutoff for them and the slab. Atoms count as bonded within 1.22 times the sum of their covalent radii plus 0.1 Å, and hollows of different stacking aren't told apart.", "search": "The learned potential PET-MAD began 18 scans and 40 guesses with the bonds half made, and refined the lowest, which it also tried at 24 other places. Another learned potential climbed from 32 copies of the lowest tops. DFT tried 3 of the lowest paths, and a lower one may exist. Moves between sites and conformers are taken to be faster than the step. One calculator jumped between all these structures, which is the likely cause of any warning on its trajectory's energy.", "known_errors": ["Against 15 barriers of small molecules on Ru, Rh, Ir and NiAl, derived from measurements (three are those of functionals that match molecular beams, one of them RPBE), the mean absolute error was 0.41 eV (46% of the mean size) in rev-vdW-DF2, 0.50 (55%) in r²SCAN+rVV10, 0.35 (39%) in optB88-vdW and 0.16 (18%) in RPBE. On average rev-vdW-DF2 put the 7 from the gas 0.56 eV (77%) too low, the 5 splittings on the surface 0.29 eV (31%) too low and the 3 recombinations 0.28 eV (22%) too high. In rev-vdW-DF2, 29 differences between them of over 0.2 eV (0.87 on average) were 58% off, and 86% had the right sign. So rev-vdW-DF2 missed our pass mark (0.2 eV and 25%, with differences under 50% off and 85% right in sign). RPBE met it. Trends between faces are barely tested. No measured case had a halogen, a precursor or a large ligand, or was on Mo or a silicide.", "In all 26 whole reactions that were checked against tabulated enthalpies (of metal halides, carbonyls and RuO₄), all four methods put the way from the gaseous precursor to the film too far uphill, by a mean 1.6 to 1.9 eV a molecule (47% to 57% of the mean size). Their spread doesn't show this error, and how it's shared among the steps is unknown.", "A random 162 steps were searched again on PET-MAD alone, about three times as hard and from another seed. In rev-vdW-DF2 its top was over 0.1 eV lower (about 14% of a typical barrier) in 24, and that much higher in 11. Only 10 of the lower ones were converged saddles that lead to the products, and those were at most 0.5 eV lower.", "As a test of the program alone, VASP made r²SCAN+rVV10 single points on the same structures for 1099 steps of smaller fragments without spin. Its barriers differed from our DFT code's by a mean 0.004 eV (0.6% of their mean size), and by at most 0.03."], "outcome": "The top is a saddle that was converged on DFT's forces, with a negative curvature along its mode. DFT relaxations from its two sides gave the structures before and after it. Those could stop at 0.05 eV/Å, so either may be a shelf and no true minimum.", "top_above_the_reactants_eV": {"rev-vdW-DF2": 0.97, "r²SCAN+rVV10": 1.0, "optB88-vdW": 1.01, "RPBE": 1.04, "range": "0.07 eV, 7% of their mean size (0.04 eV without RPBE)"}, "top_above_the_free_molecule_eV": {"rev-vdW-DF2": -1.44, "r²SCAN+rVV10": -1.87, "optB88-vdW": -1.34, "RPBE": -0.74, "range": "1.13 eV, 84% of their mean size (0.53 eV without RPBE)", "signs": "agree"}, "reaction_energy_eV": {"rev-vdW-DF2": 0.84, "r²SCAN+rVV10": 0.86, "optB88-vdW": 0.9, "RPBE": 0.9, "range": "0.06 eV, 7% of their mean size (0.06 eV without RPBE)", "signs": "agree"}, "rates": {"about": "By transition-state theory, at kT/h over the highest in free energy of the top and the two sides, with no tunnelling, diffusion or count of equivalent paths. Where two fragments meet, a constant is per site, and is to be multiplied by both coverages. The adsorbate's atoms vibrate harmonically on a rigid slab, with imaginary modes and those under 50 cm⁻¹ raised to that, which understates the entropy of what is loosely bound.", "°C": [200, 300, 400], "forward": {"rev-vdW-DF2_zero_point_change_to_the_top_eV": -0.03, "rev-vdW-DF2_prefactor_over_the_top_at_300_°C_per_s": "7.7e+12", "log10_rate_constant_per_s": {"rev-vdW-DF2": [2.9, 4.7, 5.9], "r²SCAN+rVV10": [2.5, 4.4, 5.7], "optB88-vdW": [2.4, 4.3, 5.6], "RPBE": [2.1, 4.1, 5.4], "range": [0.8, 0.6, 0.5], "range_without_RPBE": [0.5, 0.4, 0.3]}}, "backward": {"rev-vdW-DF2_zero_point_change_to_the_top_eV": 0.0, "rev-vdW-DF2_prefactor_over_the_top_at_300_°C_per_s": "3.4e+12", "log10_rate_constant_per_s": {"rev-vdW-DF2": [11.2, 11.5, 11.6], "r²SCAN+rVV10": [11.0, 11.3, 11.5], "optB88-vdW": [11.3, 11.5, 11.7], "RPBE": [11.1, 11.4, 11.5], "range": [0.3, 0.2, 0.2], "range_without_RPBE": [0.3, 0.2, 0.2]}}, "from_the_gas": {"about": "Of an ideal gas that is trapped at every collision, and then either leaves or takes this step, on 15 sites a nm².", "collisions_per_site_and_s_at_10_Pa": [9900.0, 9000.0, 8300.0], "log10_chance_per_collision": {"rev-vdW-DF2": [0.0, 0.0, 0.0], "r²SCAN+rVV10": [0.0, 0.0, 0.0], "optB88-vdW": [0.0, 0.0, 0.0], "RPBE": [0.0, 0.0, 0.0], "range": [0.0, 0.0, 0.0], "range_without_RPBE": [0.0, 0.0, 0.0]}}}, "in_rev-vdW-DF2": {"apart": {"AlHF2*": "Al to 3 Ru; F to 1 Ru; H to 1 Ru", "AlHF*": "Al to 3 Ru; H to 1 Ru", "F*": "F to 3 Ru"}, "along_the_path": {"before": {"eV_against_the_top_on_the_structures_mesh": -0.95, "parting_Al1–F2_Å": 1.74, "bonded": "Al to 3 Ru; F to 1 Ru; H to 1 Ru"}, "top": {"eV_against_the_top_on_the_structures_mesh": 0.0, "parting_Al1–F2_Å": 2.74, "bonded": "Al to 3 Ru; F to 2 Ru; H to 1 Ru"}, "after": {"eV_against_the_top_on_the_structures_mesh": -0.11, "parting_Al1–F2_Å": 4.1, "bonded": "Al to 3 Ru; F to 3 Ru; H to 1 Ru"}}, "at_the_top": {"bonds_to_the_slab_Å": {"Al1–Ru(s)": [2.48, 2.51, 2.72], "F2–Ru(s)": [2.22, 2.29], "H4–Ru(s)": [1.69]}, "own_bonds_Å": {"Al1–F3": 1.65, "Al1–H4": 1.91}, "bader_charge_e": 0.05, "bader_charges_e": {"Al1": 1.97, "F2": -0.67, "F3": -0.86, "H4": -0.38}, "work_function_eV": {"clean": 5.3, "with_it": 5.79}, "d_band_centre_of_the_bonded_atoms_when_clean_eV": -1.46, "largest_move_of_a_slab_atom_Å": 0.08, "wavenumbers_cm-1": "99i 61 87 116 135 188 237 335 372 766 841 1692", "structure_Å": "Al1 0.00 0.00 2.02; F2 1.30 -2.39 1.72; F3 -0.10 -0.08 3.67; H4 1.80 0.54 1.69; Ru(s) -0.01 -1.84 0.02; Ru(s) -1.41 0.54 0.01; Ru(s) 1.40 0.57 0.05; Ru(s) 2.70 -1.83 0.00"}}, "notes": ["No barrier was sought between the gas and its adsorbed state."], "run_times": ["a search for a fragment's poses with the learned potential PET-MAD (68 atoms): 376 s on 16 vCPUs (Intel Xeon).", "a search for a step's saddles with the learned potential PET-MAD (68 atoms): 700 s on 16 vCPUs (AMD EPYC).", "rev-vdW-DF2 search for a saddle and its ends in our DFT code, with the learned potential PET-MAD choosing the steps (68 atoms): 548 s on 16 vCPUs (AMD EPYC).", "rev-vdW-DF2 relaxation of a slab in our DFT code (64 atoms): 29 s on 16 vCPUs (AMD EPYC).", "rev-vdW-DF2 single point on a slab in our DFT code, with a search for lower electronic states, 3 runs (64 to 68 atoms): 16 to 419 s each on 16 vCPUs (AMD EPYC).", "r²SCAN+rVV10 single point on a slab in our DFT code, with a search for lower electronic states, 2 runs (64 to 68 atoms): 130 to 167 s each on 16 vCPUs (AMD EPYC, Intel Xeon).", "optB88-vdW single point on a slab in our DFT code, with a search for lower electronic states, 2 runs (64 to 68 atoms): 32 to 52 s each on 16 vCPUs (AMD EPYC).", "RPBE single point on a slab in our DFT code, with a search for lower electronic states, 2 runs (64 to 68 atoms): 24 to 78 s each on 16 vCPUs (AMD EPYC, Intel Xeon).", "searches for saddles and their ends with a learned potential, and not DFT (68 atoms): 11 s on one shared H100.", "rev-vdW-DF2 force constants of an adsorbate by finite differences in our DFT code (68 atoms): 268 s on 16 vCPUs (AMD EPYC)."]}